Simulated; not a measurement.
{"formula": "Sr3LaCu4O8", "space_group": "Pmc2_1", "property": "magnetic ground state among collinear orders", "method": {"name": "r²SCAN+U (U = 3 eV on Cu)", "program": "dft", "known_error": "It can choose the wrong order, or give one to a crystal that really has none, and on three antiferromagnets of divalent Cu in our tests, r²SCAN with a U made the strongest coupling 1.3 to 1.9 times the measured one. Its competing phases and elements may have used any of our builds. Put on one zero, their energies agreed within 0.13 meV per atom in nine of ten, but about one magnetic run in fifty ended in another state."}, "notes": ["The moments are spins alone, and a site's is that within a sphere whose radius is about 0.4 of its atom's shortest bond.", "A label such as Cu1 counts that element's sites, in the structure's order.", "In our tests on ten oxides and oxychlorides of divalent Cu, the gap in r²SCAN with a U missed measured ones by 0.4 eV on average, and was from 1.0 too narrow to 0.4 too wide."], "caution": "Some of these results are doubtful; see the notes after them.", "values": {"magnetic_order": "antiferromagnetic", "kind_of_order_is_decided_in_this_method": true, "net_moment_μB_per_formula_unit": 0.0, "site_moments_μB": {"Cu1": [0.58, -0.58], "Cu3": [0.49, -0.49], "Cu4": [0.55, -0.55]}, "list_of_orders": [{"order": "the ground state's order (spins opposed in all of the Cu1–Cu1 pairs at 3.66 Å, all of the Cu4–Cu4 pairs at 3.66 Å, all of the Cu1–Cu3 pairs at 3.88 Å, all of the Cu3–Cu4 pairs at 3.90 Å and all of the Cu1–Cu3 pairs at 3.95 Å)", "energy_meV_per_magnetic_atom": -27}, {"order": "spins opposed in none of the Cu1–Cu1 pairs at 3.66 Å, none of the Cu4–Cu4 pairs at 3.66 Å, all of the Cu1–Cu3 pairs at 3.88 Å, all of the Cu3–Cu4 pairs at 3.90 Å and all of the Cu1–Cu3 pairs at 3.95 Å", "energy_meV_per_magnetic_atom": 0}, {"order": "spins opposed in all of the Cu1–Cu1 pairs at 3.66 Å, all of the Cu4–Cu4 pairs at 3.66 Å, all of the Cu1–Cu3 pairs at 3.88 Å, none of the Cu3–Cu4 pairs at 3.90 Å and all of the Cu1–Cu3 pairs at 3.95 Å", "energy_meV_per_magnetic_atom": 50}]}, "structure": {"cell": {"a": 3.655, "b": 10.967, "c": 11.083}, "sites": [["Sr", "2a", 0, 0.0047, 0], ["Sr", "2a", 0, 0.2195, 0.27], ["Sr", "2a", 0, 0.489, 0.0626], ["La", "2a", 0, 0.284, 0.7924], ["Cu", "2b", 0.5, 0.0339, 0.7454], ["Cu", "2b", 0.5, 0.2482, 0.5291], ["Cu", "2b", 0.5, 0.2474, 0.0328], ["Cu", "2b", 0.5, 0.4656, 0.3108], ["O", "2a", 0, 0.07, 0.7217], ["O", "2a", 0, 0.463, 0.3254], ["O", "2b", 0.5, 0.106, 0.1325], ["O", "2b", 0.5, 0.1357, 0.4111], ["O", "2b", 0.5, 0.1514, 0.8861], ["O", "2b", 0.5, 0.3543, 0.1688], ["O", "2b", 0.5, 0.357, 0.6529], ["O", "2b", 0.5, 0.3859, 0.9253]], "relaxed_in": "r²SCAN+U (U = 3 eV on Cu)", "starting_structure": "a calculated one from the Materials Project"}, "ground_state": {"method": "r²SCAN+U", "program": "dft", "energy_above_hull_meV_per_atom": 22}, "notes_on_the_results": {"notes": ["By their coarse meshes of k-points, the list's energies can be several meV off.", "Spins are opposed in all of the Cu1–Cu1 pairs at 3.66 Å and in all of the Cu3–Cu3 pairs at 3.66 Å. The pairs that O bridges at over 140° are Cu–O–Cu at 3.66 to 4.00 Å (151 to 180°), all opposed.", "This is the lowest state found from 55 collinear starts. The list's distances and energies, per magnetic atom, are from rougher runs with fewer k-points, on one structure close to the final one. With the two compared states relaxed and with the full k-points, this state lies 13.4 meV per magnetic atom below the state that parallel spins led to. Some spins of a parallel start turned over by themselves, so there is no relaxed parallel state to compare with. The list leaves out further states, from +54 up. The atoms that count as magnetic here are 3/4 of the Cu.", "The electrons with a U may settle in several states, and this is the lowest that a search found in this cell."]}}